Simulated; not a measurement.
{"formula": "Ge", "space_group": "Fd-3m", "property": "large polarons", "method": {"name": "r²SCAN, by Fröhlich's model and Feynman's solution of it, from the band masses, the Born charges and the vibrations at Γ", "program": "dft", "known_error": "In our tests on six simple semiconductors and halides, the electrons' coupling lay within 20% of the value that follows from measurements in five (listed by Devreese, arXiv:cond-mat/0004497) and was half of it in CuCl (whose measured phonon we took from memory), and holes, edges of d or f bands and compounds of Pb, Bi or Po weren't tested."}, "notes": ["Masses are in electron masses, at the polar phonons' energy from each band edge, and α is the Fröhlich coupling. The model leaves out short-range forces, which can trap a carrier whatever its α."], "caution": "Some of these results are doubtful; see the notes after them.", "structure": {"origin_choice": 2, "cell": {"a": 15.249}, "sites": [["Ge", "8a", 0.125, 0.125, 0.125], ["Ge", "32e", 0.2169, 0.2169, 0.2169], ["Ge", "96g", 0.0674, 0.0674, 0.3704]], "relaxed_in": "r²SCAN", "starting_structure": "a calculated one from the Materials Project"}, "values": {"electron_frohlich_coupling": 0.001, "electron_polaron_binding_meV": 0.02, "electron_polaron_mass_m_e": 0.19, "hole_frohlich_coupling": 0.002, "hole_polaron_binding_meV": 0.031, "hole_polaron_mass_m_e": 0.38, "mean_longitudinal_polar_phonon_meV": 19}, "ground_state": {"method": "r²SCAN", "program": "dft", "energy_above_hull_meV_per_atom": 45, "magnetic_order": "none"}, "notes_on_the_results": {"notes": ["ε∞ is 11.57 and ε₀ is 11.6, and 1/ε∞ − 1/ε₀, as a mean over directions, is 0.0000920. The longitudinal polar modes that screen most lie between 13 and 27 meV.", "Electrons, at L: the conductivity mass is 0.19, and α uses ⟨√m⟩² = 0.19. Summed over the polar modes, α is 0.00, and with a mean phonon of 19 meV the length √(ħ/2mω) is 33.0 Å. The polaron is bound by 0.020 meV, and its mass is 0.19.", "Holes, at L: the conductivity mass is 0.38, and α uses ⟨√m⟩² = 0.45. Summed over the polar modes, α is 0.00, and with a mean phonon of 19 meV the length √(ħ/2mω) is 21.4 Å. The polaron is bound by 0.031 meV, and its mass is 0.38. With the band's anisotropy, the coupling is taken to add to the polaron's mass as α = 0.00 would in a round band. By direction and band, the masses run from about 0.26 to 1.9 or more, so one mass stands for them only roughly.", "With so narrow a calculated gap, ε∞ and a light band's mass can be far off, and the polarons' values with them.", "The remaining notes are on the crystal's structure and ground state.", "Another structure of this formula, a measured one (COD 9011999) in space group Fd-3m too but with its atoms arranged differently, lies 44 meV per atom below the crystal.", "At its size, the gap in r²SCAN is typically 20 to 40% too narrow, by our tests, and can be under half the real one."]}, "run_times": {"this_property": ["r²SCAN DFPT Γ-point phonons, permittivity and Born charges with their ground state (34 atoms, 3×3×3 k-mesh, 4×4×4 k-mesh for the density and further k-points of its own for the field's response): 4.8 min on 16 vCPUs (AMD EPYC).", "r²SCAN single point with band energies (34 atoms, 16 k-points, bands at 42 k-points): 34 s on 16 vCPUs (AMD EPYC).", "Together these used 86 vCPU-minutes."]}}